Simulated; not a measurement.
{"material": "GaN with Hf on 18.8% of the cation sites and compensating vacancies on 6.25% of the cation sites, stress-free", "wanted": "its permittivity, stiffness and piezoelectric constants", "series": ["Wurtzites with 9 Hf on cation sites and 3 cation vacancies, in a cell of 48 formula units, stress-free: the host changes", "GaN with 3n Hf on cation sites and n cation vacancies, in a cell of 48 formula units, stress-free: the number n changes", "GaN with 9 X on cation sites and 3 cation vacancies, in a cell of 48 formula units, stress-free: the element X changes"], "method": "Plane-wave PAW DFT in our DFT code, at 0 K, in a neutral periodic cell of 48 formula units, Ga36Hf9N48, with a smooth cutoff centred at 570 eV (510 in HSE06). Structures were searched with the learned potential PET-MAD, and relaxed on the forces of r²SCAN+rVV10. The cations are in one fixed quasi-random arrangement. Vacancies and guest anions are on the lowest sites that a search of the stress-free phase found. The cell's a and c are relaxed, and it keeps its hexagonal shape. Values in r²SCAN, PBEsol, LDA and HSE06 are each relaxed again in that functional, on its own lattice. Gaps are between the last filled and the first empty level on four k-points that include Γ, after a search for lower electronic states. Optical permittivities and Born charges are by perturbation theory, on k-points that our DFT code refines. The ions' harmonic response, the stiffness and the Berry phases are by finite differences on a shifted 2×2×2 k-mesh, and in HSE06 on those four points.", "definitions": "Permittivities are relative and at fixed strain, stiffnesses are at fixed field, and piezoelectric constants are the proper ones. All are those of one domain, with no part from moving walls, hopping defects or a change of phase. Axis 3 is c, from a cation to the anion that it bonds along c, and the tensors are averaged about it. d33f = e33/C33 and e31f = e31 − e33·C13/C33 are a clamped film's, kt² = e33²/(e33² + ε₀·ε33·C33), and the sound speed is the longitudinal one at open circuit. The effective polar frequency is that at which one vibration with all the Born charges' strength would give the ions' part of the permittivity. The shifts are means along axis 3, for a field or a strain along it, and linearity is tested only there. Coordinations are Hoppe's effective ones.", "known_errors": ["Mean errors of r²SCAN+rVV10 against measurements at room temperature, with marks that were set beforehand: undoped wurtzites' stiffness, 5% on 15 values (mark 10%); undoped wurtzites' piezoelectric constants, 17% on 6 values (mark 20%); undoped wurtzites' static permittivity, 8% on 5 values (mark 15%); d33 in wurtzite alloys other than AlScN, 57% on 4 values (mark 30%), which misses; their gain in d33, 37% on 6 changes with doping (mark 50%); wurtzites' optical permittivity, 12% on 11 values (mark 10%) and 37% on 5 changes with doping (mark 50%), which misses.", "For GaN alone, the sizes were off by these amounts: static permittivity +0 to +1% (2 values); stiffness −2 to +5% (5 values); optical permittivity +1% (1 value).", "Most alloys' measured values are films' or resonators', and laboratories differ by up to about half, so that error may not all be the method's. Strained films, GaN's piezoelectric constants and hosts other than AlN, GaN and ZnO weren't checked against measurements.", "Against denser k-meshes, in three alloys, the semilocal permittivities, stiffnesses and e33 moved by 0.2% at most, and the shears' e by under 2%.", "In 8 polar cells VASP, along our DFT code's patterns of shifts, differed on average by 12.6% in the ions' part of ε33, 1.2% in e33 and 0.3% in C33.", "In 12 nitride alloys, the standard deviation between two or three quasi-random arrangements was 0 to 8% in e33, 1 to 12% in d33f and 0 to 5% in ε33."], "doubts": ["Some of these results are doubtful; see the notes after them."], "phases": {"wurtzite": {"static_permittivity_33": {"r²SCAN+rVV10": 15.61, "r²SCAN": 15.18, "PBEsol": 16.31, "LDA": 16.51, "HSE06": 15.17}, "static_permittivity_11": {"r²SCAN+rVV10": 10.49, "r²SCAN": 10.52, "PBEsol": 11.12, "LDA": 10.83, "HSE06": 10.17}, "optical_permittivity_33": {"r²SCAN+rVV10": 5.88, "r²SCAN": 5.85, "PBEsol": 6.44, "LDA": 6.31, "HSE06": 5.5}, "optical_permittivity_11": {"r²SCAN+rVV10": 5.7, "r²SCAN": 5.67, "PBEsol": 6.21, "LDA": 6.1, "HSE06": 5.34}, "e33_C_per_m2": {"r²SCAN+rVV10": 1.17, "r²SCAN": 0.93, "PBEsol": 1.13, "LDA": 1.43, "HSE06": 1.01}, "e31_C_per_m2": {"r²SCAN+rVV10": -0.42, "r²SCAN": -0.37, "PBEsol": -0.41, "LDA": -0.45, "HSE06": -0.39}, "e15_C_per_m2": {"r²SCAN+rVV10": -0.28, "r²SCAN": -0.25, "PBEsol": -0.28, "LDA": -0.31, "HSE06": -0.26}, "d33_pm_per_V": {"r²SCAN+rVV10": 8.6, "r²SCAN": 6.5, "PBEsol": 9.0, "LDA": 11.4, "HSE06": 7.2}, "d31_pm_per_V": {"r²SCAN+rVV10": -3.3, "r²SCAN": -2.6, "PBEsol": -3.4, "LDA": -4.1, "HSE06": -2.8}, "d15_pm_per_V": {"r²SCAN+rVV10": -3.7, "r²SCAN": -3.3, "PBEsol": -4.0, "LDA": -4.2, "HSE06": -3.3}, "d33f_pm_per_V": {"r²SCAN+rVV10": 5.36, "r²SCAN": 4.14, "PBEsol": 5.53, "LDA": 6.97, "HSE06": 4.58}, "e31f_C_per_m2": {"r²SCAN+rVV10": -0.99, "r²SCAN": -0.8, "PBEsol": -0.97, "LDA": -1.21, "HSE06": -0.87}, "thickness_coupling_kt2_percent": {"r²SCAN+rVV10": 4.4, "r²SCAN": 2.8, "PBEsol": 4.1, "LDA": 6.4, "HSE06": 3.3}, "C33_GPa": {"r²SCAN+rVV10": 219, "r²SCAN": 226, "PBEsol": 204, "LDA": 205, "HSE06": 220}, "C11_GPa": {"r²SCAN+rVV10": 283, "r²SCAN": 282, "PBEsol": 266, "LDA": 281, "HSE06": 286}, "C12_GPa": {"r²SCAN+rVV10": 128, "r²SCAN": 124, "PBEsol": 120, "LDA": 129, "HSE06": 125}, "C13_GPa": {"r²SCAN+rVV10": 108, "r²SCAN": 104, "PBEsol": 102, "LDA": 110, "HSE06": 105}, "C44_GPa": {"r²SCAN+rVV10": 75, "r²SCAN": 76, "PBEsol": 70, "LDA": 73, "HSE06": 78}, "sound_speed_along_c_km_per_s": {"r²SCAN+rVV10": 5.73, "r²SCAN": 5.79, "PBEsol": 5.53, "LDA": 5.54, "HSE06": 5.74}, "gap_eV": {"r²SCAN+rVV10": 1.29, "r²SCAN": 1.25, "PBEsol": 0.86, "LDA": 1.04, "HSE06": 2.07}, "lattice_constants_A": {"r²SCAN+rVV10": [3.262, 5.153], "r²SCAN": [3.269, 5.174], "PBEsol": [3.266, 5.161], "LDA": [3.237, 5.112], "HSE06": [3.273, 5.167]}, "what_explains_them_in_r²SCAN+rVV10": {"c_over_a": 1.58, "mean_u": 0.3948, "least_and_most_buckling_of_a_column_A": [0.06, 0.66], "volume_per_cation_site_A3": 23.74, "density_g_per_cm3": 6.977, "by_element": {"Ga": {"coordination": 3.9, "bond_A": 1.948, "bader_charge_e": 1.66, "born_charge_11_33_e": [2.71, 2.8], "shift_against_N_pm_per_MV_per_cm": 0.33, "shift_against_N_pm_per_percent_of_strain": 0.66}, "Hf": {"coordination": 4.0, "bond_A": 2.05, "bader_charge_e": 2.36, "born_charge_11_33_e": [3.66, 4.35], "shift_against_N_pm_per_MV_per_cm": 0.83, "shift_against_N_pm_per_percent_of_strain": 1.68}, "N": {"coordination": 3.7, "bond_A": 1.965, "bader_charge_e": -1.69, "born_charge_11_33_e": [-2.72, -2.92]}}, "largest_shear_stress_that_the_held_shape_leaves_GPa": 0.6, "vacancies'_and_guest_anions'_sites": [{"what": "cation vacancy", "bonded_sites": ["N", "N", "N", "N"], "nearest_dopant_A": 3.2, "nearest_vacancy_A": 3.3}, {"what": "cation vacancy", "bonded_sites": ["N", "N", "N", "N"], "nearest_dopant_A": 3.2, "nearest_vacancy_A": 4.6}, {"what": "cation vacancy", "bonded_sites": ["N", "N", "N", "N"], "nearest_dopant_A": 3.2, "nearest_vacancy_A": 3.3}], "effective_polar_frequency_11_33_per_cm": [528, 397], "ions'_part_of_the_permittivity_33": {"linear": 9.73, "between fields of ±1 MV/cm": 9.77}, "with_the_ions_clamped": {"e33_C_per_m2": -0.74, "C33_GPa": 405}, "ions'_part_of_e33_C_per_m2": {"linear": 1.92, "between strains of ±0.5%": 1.94}}}}, "changes": {"from": "GaN, stress-free", "the wurtzite phase's static permittivity along c": {"r²SCAN+rVV10": 5.07, "r²SCAN": 4.55, "PBEsol": 5.12, "LDA": 5.81, "HSE06": 4.89, "methods_agree_on_the_sign": "yes"}, "the wurtzite phase's e33, in C/m²": {"r²SCAN+rVV10": 0.38, "r²SCAN": 0.2, "PBEsol": 0.38, "LDA": 0.62, "HSE06": 0.24, "methods_agree_on_the_sign": "yes"}, "the wurtzite phase's d33 with its plane clamped, in pm/V": {"r²SCAN+rVV10": 3.4, "r²SCAN": 2.32, "PBEsol": 3.57, "LDA": 4.99, "HSE06": 2.66, "methods_agree_on_the_sign": "yes"}, "the wurtzite phase's thickness coupling kt², in %": {"r²SCAN+rVV10": 2.8, "r²SCAN": 1.4, "PBEsol": 2.6, "LDA": 4.7, "HSE06": 1.7, "methods_agree_on_the_sign": "yes"}, "the wurtzite phase's C33, in GPa": {"r²SCAN+rVV10": -185, "r²SCAN": -173, "PBEsol": -178, "LDA": -204, "HSE06": -181, "methods_agree_on_the_sign": "yes"}}, "r²SCAN+rVV10_structure_of_the_wurtzite_phase": {"cell_A": [[9.786, 0.0, 0.0], [0.0, 11.3, 0.0], [0.0, 0.0, 10.307]], "fractional_positions": {"Ga": "0.0022 0.9971 0.0034; 0.1599 0.2466 0.0015; 0.9990 0.1630 0.2550; 0.1533 0.4114 0.2449; 0.9935 0.0021 0.5072; 0.1608 0.2549 0.5065; 0.9976 0.1670 0.7553; 0.1625 0.4148 0.7572; 0.0032 0.5036 0.9985; 0.0029 0.6700 0.2540; 0.1545 0.9154 0.2584; 0.0007 0.5014 0.5078; 0.1633 0.7475 0.5031; 0.9967 0.6664 0.7586; 0.1584 0.9187 0.7551; 0.5038 0.2503 0.0063; 0.3334 0.1789 0.2532; 0.5071 0.2487 0.5017; 0.3291 0.1638 0.7552; 0.3380 0.4774 0.0062; 0.5015 0.9209 0.2626; 0.5047 0.7478 0.5073; 0.5022 0.9178 0.7493; 0.8351 0.2476 0.0005; 0.6626 0.1635 0.2548; 0.6748 0.0002 0.5074; 0.8337 0.2502 0.5072; 0.6698 0.1639 0.7532; 0.8386 0.4187 0.7599; 0.6655 0.5001 0.9970; 0.8510 0.7413 0.0009; 0.8393 0.9167 0.2576; 0.6778 0.5076 0.5100; 0.8340 0.7492 0.5058; 0.6733 0.6750 0.7744; 0.8388 0.9136 0.7516", "Hf": "0.3308 0.0008 0.0151; 0.3303 0.0034 0.4895; 0.4996 0.4165 0.7248; 0.3219 0.6777 0.1570; 0.3443 0.5024 0.4234; 0.3276 0.6703 0.7732; 0.6696 0.9932 0.0023; 0.8259 0.4134 0.2473; 0.6603 0.6726 0.2284", "N": "0.9976 0.0026 0.1941; 0.1607 0.2468 0.1922; 0.9987 0.1672 0.4451; 0.1560 0.4142 0.4387; 0.9965 0.0043 0.6935; 0.1643 0.2490 0.6949; 0.9963 0.1640 0.9437; 0.1640 0.4086 0.9475; 0.9984 0.5044 0.1908; 0.1533 0.7600 0.2079; 0.9973 0.6641 0.4462; 0.1527 0.9156 0.4495; 0.0013 0.4979 0.6947; 0.1565 0.7562 0.6941; 0.0003 0.6573 0.9382; 0.1655 0.9364 0.9361; 0.3260 0.0026 0.2234; 0.5011 0.2253 0.1860; 0.3322 0.1824 0.4441; 0.5127 0.4173 0.4954; 0.3300 0.9993 0.6889; 0.4993 0.2337 0.6934; 0.3312 0.1740 0.9430; 0.5045 0.4088 0.9353; 0.3196 0.4977 0.2126; 0.4926 0.7680 0.2017; 0.3355 0.6762 0.4556; 0.5108 0.9167 0.4529; 0.3205 0.5026 0.6999; 0.5076 0.7518 0.6990; 0.3334 0.6410 0.9631; 0.4958 0.9313 0.9320; 0.6703 0.9957 0.2025; 0.8317 0.2377 0.1915; 0.6704 0.1650 0.4452; 0.8343 0.4168 0.4483; 0.6723 0.9990 0.6966; 0.8321 0.2521 0.6954; 0.6708 0.1679 0.9413; 0.8361 0.4109 0.9492; 0.6652 0.4996 0.1853; 0.8435 0.7568 0.1935; 0.6689 0.6678 0.4389; 0.8346 0.9158 0.4461; 0.6812 0.5112 0.7014; 0.8337 0.7515 0.6934; 0.6816 0.6639 0.9580; 0.8441 0.9094 0.9406"}}, "notes_on_the_results": {"doubts": ["The methods disagree widely on the wurtzite phase's d33 with its plane clamped, in pm/V: from 4.14 to 6.97."]}, "run_times": ["one phase's search with PET-MAD, and its r²SCAN+rVV10 relaxations in our DFT code, 2 runs (93 atoms): 832 to 2,282 s each on 8 vCPUs (AMD EPYC).", "r²SCAN+rVV10 relaxations and responses to fields and strains, for 1 phase, in our DFT code (93 atoms): 172 s on one H200.", "the phases relaxed again in r²SCAN, in our DFT code, with steps from PET-MAD (93 atoms): 87 s on 8 vCPUs (AMD EPYC).", "r²SCAN relaxations and responses to fields and strains, for 1 phase, in our DFT code (93 atoms): 108 s on one H200.", "the phases relaxed again in PBEsol, in our DFT code, with steps from PET-MAD (93 atoms): 55 s on 8 vCPUs (AMD EPYC).", "PBEsol relaxations and responses to fields and strains, for 1 phase, in our DFT code (93 atoms): 98 s on one H200.", "the phases relaxed again in LDA, in our DFT code, with steps from PET-MAD (93 atoms): 70 s on 8 vCPUs (AMD EPYC).", "LDA relaxations and responses to fields and strains, for 1 phase, in our DFT code (93 atoms): 93 s on one H200.", "HSE06 relaxations and responses to fields and strains, for 1 phase, in our DFT code (93 atoms): 287 s on one H200."]}